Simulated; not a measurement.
{"material": "amorphous SiO₂/largely crystalline HfO₂ with an oxide layer of 50% Mo and 50% Pm", "family": "dipole layers between amorphous silica and largely crystalline hafnia", "design": {"dopant": "Mo", "codopant": "Pm", "share": 50}, "added_cations_1e14_per_cm2": {"Mo": 3.63, "Pm": 3.63}, "method": "Learned potentials made this structure. NEP89 quenched the two films, and PET-MAD relaxed them, and then, with every mass set to 25 u, melted the middle of the stack at 5000 K, held it at 3200 K for 4.5 ps, cooled it to 1400 K in 9 ps and then to 100 K, and relaxed it. r²SCAN in our DFT code at 500 eV (PAW, Γ point, dipole correction) then relaxed it for up to 12 steps, towards 0.12 eV/Å. Atoms tagged 0 stayed where the potentials put them, and those tagged 2 moved as one body. The undoped stacks' and crystalline oxides' values were calculated beforehand in our DFT code, with the same PAW files. A threshold shift is the vacuum step of a blank, which is the same stack with a layer of HfO₂, less this stack's. The learned potential is poor for open 4f shells, so it melted La in place of Pm, and only the DFT relaxation tells the two apart. There Pm is trivalent, with its 4f electrons held in the core, so their levels are left out of the gap.", "check_against_measurements": "This method missed its check: for six elements, differences between mean shifts were 0.32 V off, where 0.25 was allowed and predicting no change gives 0.44. That supports a large change's direction, and not its size. The other quantities are unchecked. No measured shift was compared for Mo. No measured shift was compared for Pm.", "limits": "There is no silicon channel, gate metal or fixed charge, and the layer was put at the interface by hand. The potentials have no explicit long-range electrostatics. PET-MAD's energies favour large dipoles more than r²SCAN's do, so it probably exaggerates differences between layers. The slab's free faces can set its gap. The melt's height is fixed by an assumed volume for each oxide, which the added thickness mostly repeats.", "note": "This is one small glass. Its step scatters from glass to glass by 0.6 to 1.2 V, depending on the layer, so only the mean of many is a prediction. A state's shares are as our DFT code divides it among the atoms, and another division would give other shares.", "caution": "Some of these results are doubtful; see the notes after them.", "zero_of_the_shifts": "The blank only adds HfO₂ to HfO₂, which should shift nothing, yet its vacuum step lies 0.26 ± 0.05 V from that of the stack with no layer, for an unknown cause. So the zero of these shifts is unsure by about that much, and those from the blank were mostly more negative than the measured ones.", "threshold_shift_of_all_cells_V": {"mean": -0.366, "standard_error": 0.074, "cells": 124, "mean_from_the_stack_with_no_layer": -0.095}, "r2SCAN": {"vacuum_step_hafnia_less_silica_eV": -0.183, "slab_gap_eV": 2.227, "highest_filled_state_shares": {"Si": 0.0, "O": 0.93, "Hf": 0.07, "Mo": 0.0, "Pm": 0.0}, "lowest_empty_state_shares": {"Si": 0.01, "O": 0.4, "Hf": 0.02, "Mo": 0.56, "Pm": 0.01}, "threshold_shift_V": -1.058, "largest_force_left_eV_per_angstrom": 0.033, "dopants": {"Mo": {"effective_coordination_number": 3.82, "oxygen_bond_angstrom": 1.775, "share_of_its_oxygens_on_Si": 0.12, "share_of_its_oxygens_on_Hf": 0.44}, "Pm": {"effective_coordination_number": 5.89, "oxygen_bond_angstrom": 2.412, "share_of_its_oxygens_on_Si": 0.48, "share_of_its_oxygens_on_Hf": 0.38}}, "Si_O_Si_bridges": 43, "oxygens_on_one_Si": 10, "O_O_bonds": 0}, "structure_from_the_learned_potentials": {"cell_angstrom": [10.5, 10.5, 30.0], "elements": "Si Si O O O O Si Si O Si Si Si O O Si O O O O O Si Si Si O Si Si O O Si Si O Si O O O O O Si Si O O O O O O O O O O O Si O Si O O O Si O O O Si O O O O O O O O Si Si O O O O O Hf Hf Hf O O O Hf O O O O O Hf O Hf O Hf O O O O Hf O O Hf O Hf Hf Hf O O Hf Hf O Hf O O O O O Hf O O O O O Hf Hf Hf O Hf O Hf O O O O O O Hf O O O O O Hf O Hf O Mo Mo Pm O O O O O O O Mo Pm Mo O O Pm O Pm O O O O O O O", "tags": "11101110100010000010101010011111000100001110011001001010010111100110010111211111121212222121212112221222111211222212111221212112221111222222112111111111111111111111111111", "positions_angstrom": [[1.575, 1.585, 11.133], [7.989, 1.155, 9.053], [1.804, 5.651, 9.448], [2.651, 1.291, 7.138], [4.186, 8.554, 13.462], [8.712, 9.542, 11.989], [4.505, 8.394, 11.896], [8.625, 1.405, 6.029], [4.562, 6.899, 11.264], [2.862, 2.906, 7.069], [1.826, 6.92, 8.422], [10.411, 3.842, 5.979], [1.318, 7.881, 13.385], [6.499, 3.457, 7.302], [7.624, 4.631, 7.346], [4.256, 3.054, 6.147], [7.015, 5.874, 6.522], [8.949, 10.359, 5.606], [5.965, 9.1, 11.641], [7.37, 8.236, 5.48], [9.226, 0.588, 11.619], [3.783, 0.12, 7.176], [2.39, 4.185, 9.837], [3.461, 9.398, 6.145], [7.46, 8.502, 11.583], [7.291, 8.768, 8.687], [8.755, 1.414, 7.672], [9.434, 3.058, 13.554], [10.07, 4.118, 14.556], [7.22, 4.014, 10.115], [2.73, 1.598, 12.239], [4.726, 5.281, 11.44], [2.096, 7.242, 5.275], [6.136, 8.044, 7.797], [7.091, 1.838, 5.543], [6.743, 3.191, 13.825], [9.135, 4.276, 6.892], [0.604, 6.722, 5.763], [6.324, 7.329, 6.333], [3.176, 3.6, 8.527], [3.296, 6.132, 14.473], [9.892, 9.986, 14.332], [7.191, 2.435, 9.644], [7.843, 4.937, 8.91], [9.776, 2.42, 5.397], [7.652, 7.991, 10.073], [1.678, 8.337, 9.233], [1.421, 3.504, 6.562], [3.222, 7.095, 7.598], [8.038, 1.423, 12.284], [3.409, 7.758, 6.12], [8.639, 8.682, 7.728], [7.966, 2.941, 12.854], [4.869, 7.239, 5.611], [3.328, 9.207, 11.133], [10.0, 7.893, 5.498], [8.78, 8.806, 6.079], [1.75, 0.418, 10.004], [7.026, 10.352, 8.935], [5.766, 4.668, 10.358], [1.648, 2.6, 16.164], [3.233, 5.725, 17.628], [1.351, 3.024, 10.378], [5.224, 0.85, 6.951], [3.758, 9.966, 8.637], [1.738, 1.643, 14.889], [3.35, 4.47, 11.114], [0.204, 5.249, 5.142], [0.657, 6.54, 7.38], [2.616, 9.586, 9.72], [5.748, 2.313, 6.43], [9.201, 0.736, 10.033], [3.692, 6.045, 20.974], [6.153, 2.636, 21.217], [7.876, 2.504, 24.852], [3.108, 4.17, 19.505], [7.342, 5.683, 19.456], [4.712, 4.176, 20.816], [4.966, 7.631, 20.71], [5.129, 4.959, 12.939], [0.279, 3.531, 15.929], [2.626, 6.008, 24.846], [10.176, 7.878, 20.691], [10.317, 2.506, 24.795], [1.589, 1.903, 17.603], [7.878, 6.002, 24.848], [2.619, 9.507, 24.85], [10.271, 7.759, 22.839], [9.022, 7.755, 24.425], [0.865, 9.556, 21.195], [6.435, 9.503, 23.325], [0.727, 4.45, 19.139], [9.023, 0.752, 24.427], [0.992, 6.083, 21.246], [7.548, 4.25, 23.036], [4.426, 0.66, 14.468], [3.425, 7.976, 19.314], [3.769, 0.755, 24.425], [5.022, 0.754, 22.841], [7.551, 0.751, 23.039], [2.349, 2.315, 19.444], [5.022, 7.753, 22.838], [3.77, 7.756, 24.422], [3.772, 4.256, 24.427], [9.895, 0.644, 20.814], [5.67, 9.514, 21.148], [0.598, 7.301, 18.96], [1.186, 6.008, 23.319], [6.907, 8.141, 17.338], [6.192, 5.92, 21.192], [6.436, 6.002, 23.324], [7.55, 7.755, 23.037], [5.022, 4.254, 22.842], [10.273, 0.755, 22.839], [8.906, 9.421, 20.441], [10.318, 6.007, 24.792], [2.154, 6.053, 19.588], [5.254, 9.524, 17.328], [3.721, 2.35, 20.992], [2.3, 7.759, 23.031], [2.301, 0.758, 23.034], [3.46, 0.443, 19.358], [6.435, 2.501, 23.325], [4.849, 9.391, 15.192], [1.183, 9.508, 23.32], [8.649, 7.824, 15.492], [5.163, 0.944, 20.682], [10.314, 9.508, 24.795], [1.186, 2.507, 23.322], [2.624, 2.507, 24.851], [9.626, 1.14, 18.786], [8.956, 2.384, 21.093], [8.927, 6.156, 20.635], [2.984, 9.335, 16.055], [5.06, 9.503, 24.793], [9.023, 4.252, 24.423], [5.066, 2.503, 24.799], [5.068, 6.007, 24.798], [7.871, 9.504, 24.858], [2.3, 4.257, 23.036], [0.966, 2.291, 20.91], [9.88, 4.076, 20.652], [10.272, 4.253, 22.837], [3.434, 9.469, 18.033], [2.931, 3.608, 15.981], [4.292, 4.271, 17.48], [8.009, 0.93, 18.053], [1.979, 10.26, 13.784], [6.241, 7.557, 19.143], [5.404, 4.427, 16.105], [7.892, 6.42, 17.63], [8.08, 9.76, 17.327], [4.187, 2.576, 17.967], [5.922, 7.606, 15.695], [5.591, 4.646, 18.929], [8.475, 8.986, 14.228], [6.731, 5.641, 14.546], [1.63, 6.448, 14.371], [7.03, 9.896, 14.599], [7.989, 3.989, 11.557], [10.02, 5.497, 17.435], [8.575, 4.182, 19.059], [4.167, 2.828, 13.976], [7.804, 2.047, 16.803], [8.961, 5.116, 15.131], [0.767, 4.902, 13.729], [1.006, 6.744, 15.97], [6.603, 0.973, 19.158], [0.26, 0.968, 12.014], [7.722, 7.571, 12.906]]}, "structure_after_r2SCAN": {"cell_angstrom": [10.5, 10.5, 30.0], "elements": "Si Si O O O O Si Si O Si Si Si O O Si O O O O O Si Si Si O Si Si O O Si Si O Si O O O O O Si Si O O O O O O O O O O O Si O Si O O O Si O O O Si O O O O O O O O Si Si O O O O O Hf Hf Hf O O O Hf O O O O O Hf O Hf O Hf O O O O Hf O O Hf O Hf Hf Hf O O Hf Hf O Hf O O O O O Hf O O O O O Hf Hf Hf O Hf O Hf O O O O O O Hf O O O O O Hf O Hf O Mo Mo Pm O O O O O O O Mo Pm Mo O O Pm O Pm O O O O O O O", "tags": "11101110100010000010101010011111000100001110011001001010010111100110010111211111121212222121212112221222111211222212111221212112221111222222112111111111111111111111111111", "positions_angstrom": [[1.63, 1.586, 11.147], [7.995, 1.157, 9.064], [1.813, 5.653, 9.442], [2.651, 1.291, 7.138], [4.18, 8.65, 13.43], [8.722, 9.565, 11.972], [4.527, 8.437, 11.884], [8.625, 1.405, 6.029], [4.634, 6.923, 11.301], [2.862, 2.906, 7.069], [1.826, 6.92, 8.422], [10.411, 3.842, 5.979], [1.26, 8.127, 13.464], [6.499, 3.457, 7.302], [7.624, 4.631, 7.346], [4.256, 3.054, 6.147], [7.015, 5.874, 6.522], [8.949, 10.359, 5.606], [5.982, 9.154, 11.616], [7.37, 8.236, 5.48], [9.274, 0.604, 11.633], [3.783, 0.12, 7.176], [2.411, 4.196, 9.851], [3.461, 9.398, 6.145], [7.468, 8.518, 11.586], [7.291, 8.768, 8.687], [8.755, 1.414, 7.672], [9.491, 3.167, 13.564], [10.081, 4.286, 14.536], [7.248, 4.014, 10.13], [2.808, 1.594, 12.227], [4.753, 5.304, 11.49], [2.096, 7.242, 5.275], [6.136, 8.044, 7.797], [7.091, 1.838, 5.543], [6.777, 3.26, 13.784], [9.135, 4.276, 6.892], [0.604, 6.722, 5.763], [6.324, 7.329, 6.333], [3.176, 3.6, 8.527], [3.248, 6.334, 14.438], [9.908, 10.099, 14.311], [7.19, 2.439, 9.64], [7.843, 4.937, 8.91], [9.776, 2.42, 5.397], [7.657, 7.994, 10.072], [1.66, 8.351, 9.202], [1.421, 3.504, 6.562], [3.222, 7.095, 7.598], [8.121, 1.46, 12.329], [3.409, 7.758, 6.12], [8.639, 8.682, 7.728], [8.033, 2.991, 12.862], [4.869, 7.239, 5.611], [3.331, 9.184, 11.095], [10.0, 7.893, 5.498], [8.78, 8.806, 6.079], [1.768, 0.434, 9.993], [7.026, 10.352, 8.935], [5.811, 4.678, 10.428], [1.713, 2.75, 16.061], [3.312, 5.8, 17.535], [1.389, 3.033, 10.401], [5.224, 0.85, 6.951], [3.758, 9.966, 8.637], [1.761, 1.811, 14.778], [3.382, 4.513, 11.104], [0.204, 5.249, 5.142], [0.657, 6.54, 7.38], [2.607, 9.589, 9.71], [5.748, 2.313, 6.43], [9.213, 0.763, 10.043], [3.718, 6.12, 20.879], [6.169, 2.708, 21.126], [7.89, 2.58, 24.77], [3.176, 4.265, 19.396], [7.404, 5.778, 19.407], [4.747, 4.256, 20.74], [4.975, 7.709, 20.623], [5.093, 4.984, 13.004], [0.368, 3.74, 15.884], [2.641, 6.085, 24.763], [10.192, 7.94, 20.615], [10.332, 2.583, 24.712], [1.634, 2.026, 17.486], [7.892, 6.079, 24.764], [2.634, 9.584, 24.767], [10.286, 7.836, 22.756], [9.037, 7.832, 24.342], [0.888, 9.62, 21.098], [6.45, 9.58, 23.242], [0.791, 4.513, 19.037], [9.038, 0.829, 24.344], [1.036, 6.166, 21.155], [7.563, 4.327, 22.953], [4.453, 0.71, 14.436], [3.418, 8.063, 19.228], [3.784, 0.831, 24.342], [5.036, 0.83, 22.758], [7.565, 0.828, 22.956], [2.372, 2.429, 19.339], [5.037, 7.829, 22.755], [3.784, 7.833, 24.339], [3.787, 4.332, 24.344], [9.911, 0.706, 20.734], [5.668, 9.592, 21.043], [0.574, 7.323, 18.864], [1.201, 6.085, 23.236], [6.948, 8.202, 17.277], [6.21, 6.001, 21.114], [6.45, 6.079, 23.241], [7.564, 7.831, 22.954], [5.036, 4.33, 22.759], [10.288, 0.831, 22.756], [8.919, 9.484, 20.375], [10.333, 6.084, 24.709], [2.186, 6.13, 19.495], [5.245, 9.549, 17.264], [3.737, 2.438, 20.884], [2.314, 7.836, 22.948], [2.316, 0.834, 22.951], [3.469, 0.529, 19.252], [6.45, 2.577, 23.242], [4.903, 9.446, 15.149], [1.198, 9.585, 23.237], [8.701, 7.925, 15.473], [5.174, 1.021, 20.59], [10.328, 9.585, 24.712], [1.201, 2.584, 23.239], [2.639, 2.584, 24.768], [9.671, 1.197, 18.705], [8.977, 2.454, 21.005], [8.957, 6.215, 20.617], [2.988, 9.444, 15.951], [5.075, 9.58, 24.71], [9.038, 4.329, 24.34], [5.081, 2.58, 24.716], [5.083, 6.084, 24.715], [7.886, 9.58, 24.775], [2.315, 4.333, 22.953], [0.986, 2.397, 20.819], [9.932, 4.125, 20.568], [10.287, 4.33, 22.754], [3.416, 9.551, 17.946], [3.045, 3.692, 15.857], [4.382, 4.36, 17.432], [8.042, 1.016, 17.981], [2.073, 10.373, 13.84], [6.233, 7.594, 19.049], [5.515, 4.519, 16.065], [8.031, 6.568, 17.642], [8.083, 9.844, 17.275], [4.206, 2.659, 17.884], [5.984, 7.629, 15.627], [5.668, 4.709, 18.854], [8.521, 9.066, 14.202], [6.742, 5.686, 14.532], [1.584, 6.646, 14.385], [7.051, 9.952, 14.581], [8.075, 3.993, 11.528], [10.044, 5.568, 17.409], [8.637, 4.28, 18.974], [4.231, 2.862, 13.986], [7.858, 2.114, 16.71], [8.922, 5.205, 15.147], [0.69, 5.148, 13.67], [0.988, 6.816, 16.012], [6.62, 1.062, 19.067], [0.317, 0.96, 12.014], [7.708, 7.592, 12.907]]}, "notes_on_the_results": {"known_limit": "Where our DFT code holds a lanthanide's 4f shell in the core, it uses pslibrary's PAW files with an added f projector. That projector was set by agreement with VASP, so a repeat in VASP isn't wholly independent. "}, "run_times": ["melt and quench of 2 cells with the learned potential PET-MAD, 64 runs (170 atoms): 2,472 to 7,018 s each on 4 vCPUs (AMD EPYC, Intel Xeon).", "r²SCAN relaxation in our DFT code, 126 runs (170 atoms): 130 to 1,284 s each on 16 vCPUs (AMD EPYC, Intel Xeon).", "HSE06 single point in our DFT code, 4 runs (170 atoms): 498 to 1,972 s each on 16 vCPUs (AMD EPYC, Intel Xeon)."]}